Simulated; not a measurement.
{"formula": "LaRh3Ga2", "space_group": "P6/mmm", "property": "phonon spectrum", "method": {"name": "harmonic phonons by finite displacements in r²SCAN", "program": "Our DFT code for the forces and phonopy 4.13 for the interpolation, with our own scripts for the force constants and sums", "known_error": "In our tests of r²SCAN, 11 of 136 crystals with a measured structure had an imaginary mode, and in 7 crystals whose lowest mode was at 20i to 73i cm⁻¹, VASP's lay within 9 cm⁻¹ of it."}, "notes": ["The force constants are from frozen waves at 6 distinct wavevectors, on a superlattice that is at least 11 Å across. The softest waves were calculated again with more k-points.", "The electrons are smeared by 0.15 eV, which weakens any anomaly that comes from the Fermi surface.", "The zone's boundary is listed only where a wave doubles the cell.", "In a metal an imaginary mode can depend on the functional: in our test on a compound without moments, one of about 70i cm⁻¹ in r²SCAN was a real 75 in PBEsol.", "The k-points can move a metal's low modes far: in our tests a denser mesh raised one by half in one metal, and made a large imaginary one real in another.", "The dispersion's lines are in the reciprocal axes of the conventional cell, and run from Γ up to the wave that doubles the primitive cell. A point with * is interpolated, which is least sure for the lowest branches, and can make a real mode imaginary.", "A negative frequency is an imaginary one."], "caution": "Some of these results are doubtful; see the notes after them.", "structure": {"cell": {"a": 5.654, "c": 3.79}, "sites": [["La", "1a", 0, 0, 0], ["Rh", "3g", 0.5, 0, 0.5], ["Ga", "2c", "1/3", "2/3", 0]], "relaxed_in": "r²SCAN", "starting_structure": "a calculated one from the Materials Project"}, "values": {"has_imaginary_modes": true, "most_imaginary_frequency_cm-1": -25, "most_imaginary_at": "L", "highest_frequency_cm-1": 310, "optical_frequencies_at_gamma_cm-1": [22, 62, 88, 88, 130, 130, 154, 154, 184, 184, 220, 220, 237, 252, 281], "frequencies_at_zone_boundary_cm-1": {"L": [-25, 66, 86, 90, 94, 97, 101, 115, 121, 150, 169, 176, 180, 208, 217, 224, 279, 294], "M": [24, 48, 76, 88, 91, 99, 105, 118, 124, 150, 151, 162, 195, 217, 223, 232, 262, 272], "A": [57, 66, 66, 76, 76, 80, 80, 111, 128, 176, 181, 181, 185, 185, 222, 222, 261, 310]}, "dispersion_cm-1": {"(ζ, 0, 0)": {"ζ = 0": [0, 0, 0, 22, 62, 88, 88, 130, 130, 154, 154, 184, 184, 220, 220, 237, 252, 281], "ζ = 1/8*": [18, 22, 31, 43, 63, 88, 91, 128, 129, 152, 154, 183, 185, 220, 220, 237, 253, 280], "ζ = 1/4*": [21, 38, 56, 68, 80, 86, 96, 125, 126, 144, 153, 181, 189, 219, 220, 235, 256, 277], "ζ = 3/8*": [23, 46, 74, 79, 86, 98, 101, 121, 132, 135, 151, 173, 193, 217, 222, 233, 260, 274], "ζ = 1/2": [24, 48, 76, 88, 91, 99, 105, 118, 124, 150, 151, 162, 195, 217, 223, 232, 262, 272]}, "(ζ, ζ, 0)": {"ζ = 0": [0, 0, 0, 22, 62, 88, 88, 130, 130, 154, 154, 184, 184, 220, 220, 237, 252, 281], "ζ = 1/6*": [22, 50, 64, 65, 85, 90, 97, 123, 127, 141, 152, 180, 189, 218, 221, 235, 257, 276], "ζ = 1/4*": [24, 69, 70, 85, 90, 95, 104, 117, 126, 145, 150, 174, 189, 215, 225, 232, 262, 272], "ζ = 1/3*": [24, 76, 76, 89, 89, 106, 110, 110, 112, 149, 163, 163, 186, 214, 229, 229, 267, 267], "ζ = 1/2": [24, 48, 76, 88, 91, 99, 105, 118, 124, 150, 151, 162, 195, 217, 223, 232, 262, 272]}, "(0, 0, ζ)": {"ζ = 0": [0, 0, 0, 22, 62, 88, 88, 130, 130, 154, 154, 184, 184, 220, 220, 237, 252, 281], "ζ = 1/8*": [30, 30, 45, 61, 64, 87, 87, 135, 135, 141, 141, 194, 194, 207, 217, 217, 274, 281], "ζ = 1/4": [54, 54, 60, 78, 85, 85, 115, 115, 118, 148, 148, 169, 210, 210, 210, 210, 279, 294], "ζ = 3/8*": [58, 69, 69, 82, 82, 84, 84, 102, 139, 158, 165, 165, 198, 198, 219, 219, 269, 306], "ζ = 1/2": [57, 66, 66, 76, 76, 80, 80, 111, 128, 176, 181, 181, 185, 185, 222, 222, 261, 310]}}, "density_of_states": {"bin_width_cm-1": 20, "percent_of_modes": [0, 2, 6, 11, 14, 11, 7, 6, 6, 9, 13, 4, 0, 7, 3, 1], "percent_imaginary": 0.1}, "mean_frequency_cm-1": null, "zero_point_energy_meV_per_atom": null, "vibrational_entropy_J_per_K_mol_atoms": null, "isochoric_heat_capacity_J_per_K_mol_atoms": null}, "ground_state": {"method": "r²SCAN", "program": "our DFT code", "energy_above_hull_meV_per_atom": 0, "magnetic_order": "none"}, "notes_on_the_results": {"notes": ["There are imaginary modes at 1 of the 6 wavevectors that were calculated. The lowest calculated mode is 25i cm⁻¹ at L. It has 36% of its kinetic energy on La, 36% on Ga and 28% on Rh. So the crystal, as calculated, would probably distort at 0 K, unless zero-point motion prevents it. Heat can make such a structure stable, which harmonic phonons can't show.", "The sums over the modes don't count as values, since they need every mode to be real. With every imaginary mode taken as a real one of the same size, the sums over the zone give a mean frequency of 148 cm⁻¹, a zero-point energy of 27.5 meV per atom, and at 298 K an entropy of 37.4 and a heat capacity of 23.7 J/(K·mol of atoms). The lowest gap in the spectrum runs from 237 to 252 cm⁻¹."]}, "run_times": {"this_property": ["Our DFT code, r²SCAN single point, 2 runs (6 atoms): 18 s (1,600 k-points) and 33 s (3,840 k-points) on 4 vCPUs (AMD EPYC).", "Our DFT code, r²SCAN single point, 24 runs: from 22 s (6 atoms, 1,600 k-points) to 3.2 min (24 atoms, 400 k-points) on 16 vCPUs (AMD EPYC), summing to 36 min.", "phonopy, phonon spectrum and thermal properties from given force constants (6 atoms): 1 s on 4 vCPUs (AMD EPYC).", "phonopy, phonon density of states from given force constants (6 atoms): 2 s on 4 vCPUs (AMD EPYC).", "phonopy, phonon dispersion from given force constants (6 atoms): 1 s on 4 vCPUs (AMD EPYC).", "Together these used 9.7 vCPU-hours."]}}